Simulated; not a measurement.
{"formula": "BaTiO3", "space_group": "P4mm", "property": "the elastic constants, and the bulk, shear and Young's moduli", "method": {"name": "small strains, starting from the crystal as relaxed in r²SCAN", "program": "VASP 6.6.1", "run_in": "r²SCAN", "as_run": ["VASP strained the relaxed crystal, in r²SCAN."], "in_general": "The cell is strained slightly along each independent direction, its atoms are relaxed, and the elastic constants are read from the stresses, in the ground state's own method and magnetic order. The moduli are Hill's means for a dense polycrystal at 0 K. They say how a perfect crystal gives at first, and nothing of when it yields or breaks. Our DFT code, VASP or ABINIT gives the forces and stresses, and our own scripts fit the constants to them. Outside our DFT code they also relax the atoms, and they correct VASP's stress for its cutoff."}, "notes": ["VASP strained the relaxed crystal, in r²SCAN."], "caution": "Some of these results are doubtful; see the notes after them.", "values": {"bulk_modulus_in_GPa": null, "shear_modulus_in_GPa": null, "Young's_modulus_in_GPa": null}, "structure": {"cell": {"a": 3.972, "c": 4.114}, "sites": [["Ba", "1a", 0, 0, 0], ["Ti", "1b", 0.5, 0.5, 0.4817], ["O", "1b", 0.5, 0.5, 0.0396], ["O", "2c", 0.5, 0, 0.5224]], "relaxed_in": "r²SCAN", "starting_structure": "a measured one from the Crystallography Open Database"}, "notes_on_the_results": {"notes": ["Stiffness: no reliable result. Two cells with opposite strains lie on average 0.70 meV per atom lower than they would if their stress were linear in the strain, so the stresses give no reliable elastic constants. That happens where the atoms are about to shift off their places, and any strain of that kind tips them.", "A linear fit to the stresses all the same gives, in GPa, C₁₁ = 292, C₁₂ = 109, C₁₃ = 88.2, C₃₃ = 121, C₄₄ = 80.7, C₆₆ = 130 (atoms relaxed under strains of about 1%, x along a and y in the plane of a and b). Hill's mean of those gives a bulk modulus of 128 GPa and a shear modulus of 79.2 GPa. These numbers may be far off, and don't count as results."]}, "run_times": {"this_calculation": ["The learned potential PET-OMat, finite-difference Hessian to precondition DFT's relaxation, 5 runs (5 atoms): 7 to 11 s each on 4 vCPUs, summing to 46 s.", "VASP, r²SCAN relaxation in a fixed cell for the elastic constants, 2 runs (5 atoms, 250 k-points): 2.5 min (5 steps) and 3.8 min (8 steps) on 16 vCPUs.", "VASP, r²SCAN relaxation in a fixed cell for the elastic constants, 3 runs (5 atoms, 250 k-points): from 84 s (2 steps) to 3.2 min (4 steps) on 4 vCPUs (AMD EPYC), summing to 7.3 min.", "Together these used 2.2 vCPU-hours."]}}